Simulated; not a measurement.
{"formula": "SrMnGe3", "space_group": "P6_3/mmc", "property": "orbital make-up of the electronic states", "method": {"name": "r²SCAN, with Löwdin's projections of the states", "program": "our DFT code", "known_error": "In our tests on 61 crystals, our DFT code and VASP agreed within 0.05 eV on a centre and 1 point on a share nine times in ten, but another choice of orbitals often changes a share by 10 to 60% of itself, and typically moves a centre by 0.1 eV, or by 0.3 for an early metal's d and 0.7 for a metal's p."}, "notes": ["Our DFT code projects the states on free atoms' orbitals, made orthogonal by Löwdin's method, and our own script averages over energy, so counts and shares are approximate.", "A shell's centre is the mean energy of the middle 80% of its filled states, over all its element's atoms, and its marks are the means around their 10% and 90% points. Its count includes its share of the bonds, so a formally empty shell has one too.", "Energies are from the Fermi level, and states are counted down to −12 eV, or −17 for Ge 4s and Ge 4p. A shell may have gaps between its marks, so its centre is a mean and needn't be a level. Weight in a distant band can pull a mark far out, and the centre too.", "Densities of states are of both spins, and are converged to about 5%, except beside narrow peaks and in dips. Those at the Fermi level are averaged over about 0.1 eV, so beside a steep edge they take in its tail.", "The rest of the states lies in shells that aren't named, such as most elements' outer s, or in no orbital, as between the atoms. Most metals' empty p shells aren't projected on, so their neighbours' counts and shares take in part of that weight.", "The empty d shell of Sr is projected on for the shares, and not for the counts.", "The d shell of Sr is wide enough to take in part of the neighbours' states, so its weight at the Fermi level can be too high.", "The remaining notes are on the crystal's structure and ground state.", "r²SCAN can give a metal moments that are too large, or that the real one lacks, and can choose the wrong order."], "values": {"filled_shells": {"Mn 3d": {"electrons_per_atom": 5.8, "centre_eV": -2.59, "lower_mark_eV": -4.2, "upper_mark_eV": -0.7}, "Ge 4s": {"electrons_per_atom": 1.5, "centre_eV": -8.59, "lower_mark_eV": -11.1, "upper_mark_eV": -4.7}, "Ge 4p": {"electrons_per_atom": 3.1, "centre_eV": -2.9, "lower_mark_eV": -7.1, "upper_mark_eV": -0.9}}, "states_at_the_fermi_level_per_eV_per_atom": 0.28, "mean_states_per_eV_per_atom_in_ranges_from_the_fermi_level": {"−1.5 to 0 eV": 0.49, "−0.3 to 0 eV": 0.3, "0 to 0.3 eV": 0.22, "0 to 1.5 eV": 0.38}, "shares_at_the_fermi_level_percent": {"Ge 4p": 40, "Mn 3d": 37, "Ge 4s": 9, "Sr 4d": 8, "the rest": 5}, "states_at_the_fermi_level_per_eV_per_atom_of_its_element": {"Sr 4d": 0.12, "Mn 3d": 0.53, "Ge 4s": 0.044, "Ge 4p": 0.19}}, "structure": {"cell": {"a": 6.211, "c": 5.935}, "sites": [["Sr", "2c", "1/3", "2/3", 0.25], ["Mn", "2a", 0, 0, 0], ["Ge", "6h", 0.8055, 0.611, 0.25]], "relaxed_in": "r²SCAN", "starting_structure": "a calculated one from the Alexandria database"}, "ground_state": {"method": "r²SCAN", "program": "our DFT code", "energy_above_hull_meV_per_atom": 93, "magnetic_order": "ferromagnetic"}, "notes_on_the_results": {"notes": ["Within 1.5 eV of the Fermi level the density of states, per eV and atom and averaged over about 0.1 eV, is highest (0.70) at −1.05 eV. Within 1.5 eV of the Fermi level it is lowest (0.20) at +0.20 eV."]}, "run_times": {"this_property": ["Our DFT code, r²SCAN single point with density of states, 4 runs (10 atoms, 1,584-point k-mesh for the density of states, spin-polarised): from 35 s (294 k-points) to 49 s (900 k-points) on 16 vCPUs (AMD EPYC), summing to 2.7 min.", "Of these, the runs added for the analysis of the shells (methods run: r²SCAN) used 21 vCPU-minutes.", "Of these, the runs added for the analysis of the Fermi level (methods run: r²SCAN) used 23 vCPU-minutes.", "A calculation may also rest on runs that weren't added for it."]}}